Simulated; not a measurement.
{"subject": "A step of wet etching: the Ge–Ge bond of GeH₂(GeH₃)–GeH₃, attacked in water by NH₃, with 3 further water molecules", "context": "The cluster is a free molecule that stands for one site of germanium, with no lattice to hold it. The etchant is met in ammonia and the SC-1 clean. Clusters and etchants are crossed systematically, so this needn't be a workable etch, and one step's rate isn't a film's etch rate.", "cluster_smiles": "[GeH3][GeH2:1][GeH3:2]", "etchant_smiles": "[NH3:3]", "numbered_atoms": "1 is the centre, 2 leaves it, and 3 or an atom like it attacks. Protons on N, O, S and halogens are free to move, so the names are of the starting forms.", "total_charge": 0, "method": {"search": "A learned potential (OrbMol-v2), with a correction for the solvent that we fitted to DFT, searched at random for the complexes, intermediates and saddles, with protons passing directly or by way of the other molecules. It kept only paths on which the named etchant breaks the named bond, though a water may bind the centre too, and which leave the cluster's other bonds whole. So an attack by another of the molecules, on another bond or on a capping group may be faster. Most of that search ran on a quicker network that we taught to copy the potential, which then refined the lowest. All structures are closed shells, so no path by way of radicals, or of the solid's own electrons and holes, was searched.", "structures_and_vibrations": "B3LYP-D4 in PySCF, in a C-PCM continuum of water with SMD's radii (but at least 2 Å for metals), then converged the lowest candidates, followed each saddle downhill to both its ends by relaxations in short steps, and gave the vibrations, by differences of its forces. Its basis is def2-SVP on H to F, and def2-TZVP on heavier atoms without the main groups' f functions, with diffuse functions on N, chalcogens and halogens. Every structure, vibration and energy here is from DFT or beyond. ", "energies": "Final energies are single points by PySCF, in the def2-TZVPD basis with density fitting, in SMD's continuum of water at 25 °C, with SMD18's radii for Br and I and at least 2 Å for each metal. Elements past Kr have def2's scalar-relativistic core potentials, and there is no other relativity, no spin–orbit coupling and no counterpoise correction. The second continuum is C-PCM, with 1.2 times the van der Waals radii (1.32 Å for H, and at least 2.4 Å for metals) and no surface tensions. The values in a vacuum are on the same structures. There most ions with two or more negative charges don't bind their last electrons, which only the basis holds in. CCSD(T) is a composite estimate of its basis limit in a vacuum, with ωB97M-V's solvation energy added: Hartree–Fock in quadruple zeta, MP2's correlation extrapolated from triple and quadruple zeta (both by PySCF), and Psi4's DLPNO-CCSD(T) less its local MP2 in triple zeta, with its normal cut-offs, but for a tight one on pairs and looser ones on triples. The bases are jun-cc-pV(n+d)Z for H, B to F and Al to Cl, cc-pwCVnZ for the d block, and aug-cc-pwCVnZ less its highest diffuse shell for the heavier p block, with core potentials from Cu on. The d block's outer cores and the heavier p block's d shells are correlated, and other cores are frozen. On 14 small reactions of ours, the local approximation was 0.014 eV (0.6% of their mean size) from canonical CCSD(T) on average, and at most 0.04 eV (3%), and bound every complex a little too weakly.", "charges_and_bond_orders": "Charges, Wiberg's bond orders (both in intrinsic atomic orbitals) and frontier levels are ωB97M-V's in SMD. Atoms are numbered by their lines in that point's own structure, and angles are in degrees.", "free_energies": "A free energy adds to each method's energy the zero-point and thermal terms of a rigid rotor and harmonic oscillator, with Grimme's free-rotor entropy for soft modes, at 1 mol/L. Each state is the lowest arrangement that was found for it, with no symmetry number or entropy of conformers, so values are for one bond. Changes of conformer and of hydrogen bonds, the moves of protons away from an intermediate's centre or within the reactants' and products' complexes, and a metal's uptake of water are all taken to be fast.", "barriers_and_rates": "The barrier is the largest rise in free energy along the path, from the separate reactants, their complex, or any intermediate that is reached before that rise's top. B3LYP-D4, with estimated thermal terms, judges which minima off the path are so reached. But where such a minimum seemed deep enough to raise the barrier, and its way in lay within about 30 kJ/mol of that top, ωB97M-V at 25 °C settles it for all methods. Every method's barrier is along the path that is lowest by ωB97M-V, which needn't be its own lowest. Rates are Eyring's, with no tunnelling or recrossing. The continuum is that of pure water at 25 °C at every temperature, which is a rough stand-in for a hot or concentrated bath, and its own entropy is counted in the energy. Bringing molecules together costs a gas's entropy here, so a barrier from the separate reactants probably grows too fast with temperature, by roughly 15 kJ/mol in 100 K, and these rates give no reliable activation energy."}, "known_errors": "These calculations missed their check against measurements, in every method. On 31 measured rates of molecules in water, ωB97M-V's barriers are 13 kJ/mol (17%) off on average, which is over a hundredfold in rate. It orders 49 of 53 clearly different pairs of molecules' rates rightly, but its differences are about as far off as the measured ones are large. Against 19 etch rates of Si, Ge and their compounds, each taken as one site's barrier, it's 27 kJ/mol (30%) off, and orders only 16 of 21 clear pairs rightly, so it doesn't predict selectivities. Its 22 activation energies are 30 kJ/mol (51%) too low on average. No molecule tested an oxidation, fluoride's attack on Si, or any bond of Si or Ge but Si–O, and nothing tested HfO₂, ZrO₂, a low-k film or any III–V compound but AlN. For bonds of Ge, ωB97M-V rightly makes SiGe slower than Si in TMAH, but with a barrier 40 kJ/mol (46%) too high. That of Ge in H₂O₂ is 57 (83%) too high, which wrongly makes it slower than Si there, though it really etches far faster. In our own tests, three new searches in place of the one, with an earlier and less thorough way of following them up, moved 102 barriers by 4 kJ/mol (6%) on average, 13 of them by over 10, and by at most 26. Converging and vibrating the structures again in a triple-zeta basis on every atom moved 21 smaller cases' barriers by 1.2 kJ/mol (1.4%) on average, and by at most 4. The forces leave out the grid's response. Adding it, on a finer grid, moved 34 structures' free energies by 0.3 kJ/mol on average (0.4% of a typical barrier), and by at most 3.", "separate_reactants": {"about": "The zero of every level is the cluster alone at 1 mol/L, and the etchant together with its waters at 1 mol/L, each in the continuum.", "cluster": {"centre": "Ge2", "centre's_charge": 0.15, "centre's_neighbours": [{"atoms": "Ge2–Ge3", "group": "GeH₃, which leaves", "length_ang": 2.437, "bond_order": 0.99, "charge": 0.28}, {"atoms": "Ge2–Ge1", "group": "GeH₃", "length_ang": 2.437, "bond_order": 0.99, "charge": 0.28, "angle_from_the_leaving_atom": 111}, {"atoms": "Ge2–H7", "group": "H", "length_ang": 1.546, "bond_order": 0.97, "charge": -0.08, "angle_from_the_leaving_atom": 110}, {"atoms": "Ge2–H8", "group": "H", "length_ang": 1.546, "bond_order": 0.97, "charge": -0.08, "angle_from_the_leaving_atom": 110}], "highest_filled_eV": -9.348, "lowest_empty_eV": 1.337}, "etchant_with_its_waters": {"molecules": "NH₃ + 3 H₂O", "highest_filled_eV": -10.594, "imaginary_modes_counted_as_real_per_cm": ["14i"]}}, "mechanism": "direct: no adduct of the new group was found to lie on the path", "lowest_path_found": [{"point": "the reactants' complex", "molecules": "Ge₃H₈ + NH₃ + 3 H₂O", "free_energy_at_25_C_kJ_per_mol": {"ωB97M-V": 26.9, "PBE0-D3(BJ)": 25.0, "r²SCAN-D4": 27.5, "LC-ωPBE-D3(BJ)": 24.9, "ωB97M-V in C-PCM": 42.2}, "energy_without_thermal_terms_by_ωB97M-V_kJ_per_mol": -26.6, "centre": "Ge2", "centre's_charge": 0.14, "centre's_neighbours": [{"atoms": "Ge2–Ge3", "group": "GeH₃, which leaves", "length_ang": 2.436, "bond_order": 0.99, "charge": 0.27}, {"atoms": "Ge2–Ge1", "group": "GeH₃", "length_ang": 2.436, "bond_order": 0.99, "charge": 0.27, "angle_from_the_leaving_atom": 111}, {"atoms": "Ge2–H11", "group": "H", "length_ang": 1.546, "bond_order": 0.97, "charge": -0.07, "angle_from_the_leaving_atom": 109}, {"atoms": "Ge2–H12", "group": "H", "length_ang": 1.544, "bond_order": 0.96, "charge": -0.09, "angle_from_the_leaving_atom": 110}]}, {"point": "held point 1", "what": "No lower saddle was found for this part, in which Ge2–N4 forms and Ge2–Ge3 breaks. In its place this is the structure relaxed with Ge2–Ge3 held apart, from which DFT falls to the bonded side when it's let go.", "force_left_on_that_bond_eV_per_ang": 0.11, "free_energy_at_25_C_kJ_per_mol": {"ωB97M-V": 134.2, "PBE0-D3(BJ)": 138.2, "r²SCAN-D4": 138.7, "LC-ωPBE-D3(BJ)": 147.6, "ωB97M-V in C-PCM": 142.3}, "energy_without_thermal_terms_by_ωB97M-V_kJ_per_mol": 81.7, "note": "By ωB97M-V, with the thermal terms, it lies under a neighbouring minimum, and so is no barrier from that side.", "centre": "Ge2", "centre's_charge": 0.59, "centre's_neighbours": [{"atoms": "Ge2–Ge3", "group": "GeH₃, which leaves", "length_ang": 3.996, "bond_order": 0.04, "charge": -0.41}, {"atoms": "Ge2–Ge1", "group": "GeH₃", "length_ang": 2.434, "bond_order": 0.98, "charge": 0.29, "angle_from_the_leaving_atom": 71}, {"atoms": "Ge2–N4", "group": "NH₃", "length_ang": 1.989, "bond_order": 0.65, "charge": -0.72, "hydrogen_bonds_accepted": 0, "angle_from_the_leaving_atom": 175}, {"atoms": "Ge2–H11", "group": "H", "length_ang": 1.53, "bond_order": 0.96, "charge": -0.07, "angle_from_the_leaving_atom": 82}, {"atoms": "Ge2–H12", "group": "H", "length_ang": 1.534, "bond_order": 0.96, "charge": -0.06, "angle_from_the_leaving_atom": 81}], "other_imaginary_modes_counted_as_real_per_cm": ["45i"]}, {"point": "intermediate 1", "what": "an intermediate with the bond broken and a new group on the centre", "molecules": "Ge₂H₈N⁺ + GeH₃⁻ + 3 H₂O", "free_energy_at_25_C_kJ_per_mol": {"ωB97M-V": 135.1, "PBE0-D3(BJ)": 136.6, "r²SCAN-D4": 138.6, "LC-ωPBE-D3(BJ)": 148.8, "ωB97M-V in C-PCM": 147.7}, "energy_without_thermal_terms_by_ωB97M-V_kJ_per_mol": 75.4, "centre": "Ge2", "centre's_charge": 0.61, "centre's_neighbours": [{"atoms": "Ge2–Ge3", "group": "GeH₃, which leaves", "length_ang": 4.395, "bond_order": 0, "charge": -0.41}, {"atoms": "Ge2–Ge1", "group": "GeH₃", "length_ang": 2.433, "bond_order": 0.99, "charge": 0.29, "angle_from_the_leaving_atom": 69}, {"atoms": "Ge2–N4", "group": "NH₃", "length_ang": 1.969, "bond_order": 0.68, "charge": -0.73, "hydrogen_bonds_accepted": 0, "angle_from_the_leaving_atom": 92}, {"atoms": "Ge2–H11", "group": "H", "length_ang": 1.533, "bond_order": 0.96, "charge": -0.07, "angle_from_the_leaving_atom": 55}, {"atoms": "Ge2–H12", "group": "H", "length_ang": 1.536, "bond_order": 0.96, "charge": -0.07, "angle_from_the_leaving_atom": 163}]}, {"point": "held point 2", "what": "No lower saddle was found for this part, in which Ge2–O5 forms. In its place this is the structure relaxed with Ge2–O5 held apart, from which DFT falls to the bonded side when it's let go.", "force_left_on_that_bond_eV_per_ang": 0.06, "free_energy_at_25_C_kJ_per_mol": {"ωB97M-V": 141.9, "PBE0-D3(BJ)": 145.5, "r²SCAN-D4": 147.7, "LC-ωPBE-D3(BJ)": 155.6, "ωB97M-V in C-PCM": 163.5}, "energy_without_thermal_terms_by_ωB97M-V_kJ_per_mol": 85.3, "centre": "Ge2", "centre's_charge": 0.59, "centre's_neighbours": [{"atoms": "Ge2–Ge3", "group": "GeH₃, which leaves", "length_ang": 4.292, "bond_order": 0, "charge": -0.39}, {"atoms": "Ge2–Ge1", "group": "GeH₃", "length_ang": 2.434, "bond_order": 0.98, "charge": 0.3, "angle_from_the_leaving_atom": 73}, {"atoms": "Ge2–N4", "group": "NH₃", "length_ang": 1.99, "bond_order": 0.64, "charge": -0.71, "hydrogen_bonds_accepted": 0, "angle_from_the_leaving_atom": 63}, {"atoms": "Ge2–O5", "group": "OH₂", "length_ang": 3.458, "bond_order": 0, "charge": -0.84, "hydrogen_bonds_accepted": 0, "angle_from_the_leaving_atom": 116}, {"atoms": "Ge2–H11", "group": "H", "length_ang": 1.529, "bond_order": 0.96, "charge": -0.06, "angle_from_the_leaving_atom": 71}, {"atoms": "Ge2–H12", "group": "H", "length_ang": 1.535, "bond_order": 0.96, "charge": -0.06, "angle_from_the_leaving_atom": 164}], "other_imaginary_modes_counted_as_real_per_cm": ["46i"]}, {"point": "intermediate 2", "what": "an intermediate with the bond broken and a new group on the centre", "molecules": "Ge₂H₁₀NO⁺ + GeH₃⁻ + 2 H₂O", "free_energy_at_25_C_kJ_per_mol": {"ωB97M-V": 134.3, "PBE0-D3(BJ)": 139.4, "r²SCAN-D4": 139.1, "LC-ωPBE-D3(BJ)": 150.3, "ωB97M-V in C-PCM": 141.1}, "energy_without_thermal_terms_by_ωB97M-V_kJ_per_mol": 76.2, "centre": "Ge2", "centre's_charge": 0.59, "centre's_neighbours": [{"atoms": "Ge2–Ge3", "group": "GeH₃, which leaves", "length_ang": 4.314, "bond_order": 0, "charge": -0.4}, {"atoms": "Ge2–Ge1", "group": "GeH₃", "length_ang": 2.429, "bond_order": 0.98, "charge": 0.28, "angle_from_the_leaving_atom": 68}, {"atoms": "Ge2–N4", "group": "NH₃", "length_ang": 2.05, "bond_order": 0.55, "charge": -0.72, "hydrogen_bonds_accepted": 0, "angle_from_the_leaving_atom": 64}, {"atoms": "Ge2–O6", "group": "OH₂", "length_ang": 2.521, "bond_order": 0.16, "charge": -0.76, "hydrogen_bonds_accepted": 0, "angle_from_the_leaving_atom": 118}, {"atoms": "Ge2–H11", "group": "H", "length_ang": 1.528, "bond_order": 0.96, "charge": -0.07, "angle_from_the_leaving_atom": 70}, {"atoms": "Ge2–H12", "group": "H", "length_ang": 1.532, "bond_order": 0.95, "charge": -0.07, "angle_from_the_leaving_atom": 160}]}, {"point": "saddle 1", "what": "Between the two ends of its descents, H23 moves from O7 to Ge3.", "unstable_mode_per_cm": "1377i", "that_mode_mostly_changes": ["O7–H23", "Ge3–H23"], "free_energy_at_25_C_kJ_per_mol": {"ωB97M-V": 154.5, "PBE0-D3(BJ)": 152.9, "r²SCAN-D4": 144.2, "LC-ωPBE-D3(BJ)": 162.4, "ωB97M-V in C-PCM": 159.5}, "energy_without_thermal_terms_by_ωB97M-V_kJ_per_mol": 107.6, "centre": "Ge2", "centre's_charge": 0.61, "centre's_neighbours": [{"atoms": "Ge2–Ge3", "group": "GeH₃, which leaves", "length_ang": 4.35, "bond_order": 0, "charge": -0.1}, {"atoms": "Ge2–Ge1", "group": "GeH₃", "length_ang": 2.432, "bond_order": 0.98, "charge": 0.28, "angle_from_the_leaving_atom": 76}, {"atoms": "Ge2–N4", "group": "NH₃", "length_ang": 2.206, "bond_order": 0.4, "charge": -0.75, "hydrogen_bonds_accepted": 0, "angle_from_the_leaving_atom": 140}, {"atoms": "Ge2–O7", "group": "OH₂", "length_ang": 2.133, "bond_order": 0.36, "charge": -0.76, "hydrogen_bonds_accepted": 1, "angle_from_the_leaving_atom": 42}, {"atoms": "Ge2–H11", "group": "H", "length_ang": 1.533, "bond_order": 0.94, "charge": -0.09, "angle_from_the_leaving_atom": 67}, {"atoms": "Ge2–H12", "group": "H", "length_ang": 1.533, "bond_order": 0.95, "charge": -0.09, "angle_from_the_leaving_atom": 130}], "other_changing_bonds": [{"atoms": "Ge3–H23", "length_ang": 1.835, "bond_order": 0.57}, {"atoms": "O7–H23", "length_ang": 1.266, "bond_order": 0.37}]}, {"point": "the products' complex", "molecules": "Ge₂H₉NO + GeH₄ + 2 H₂O", "free_energy_at_25_C_kJ_per_mol": {"ωB97M-V": 54.1, "PBE0-D3(BJ)": 67.9, "r²SCAN-D4": 61.6, "LC-ωPBE-D3(BJ)": 55.7, "ωB97M-V in C-PCM": 64.4}, "energy_without_thermal_terms_by_ωB97M-V_kJ_per_mol": 7.1, "centre": "Ge2", "centre's_charge": 0.64, "centre's_neighbours": [{"atoms": "Ge2–Ge3", "group": "GeH₄, which leaves", "length_ang": 4.17, "bond_order": 0, "charge": 0.39}, {"atoms": "Ge2–Ge1", "group": "GeH₃", "length_ang": 2.43, "bond_order": 0.98, "charge": 0.25}, {"atoms": "Ge2–N4", "group": "NH₃", "length_ang": 2.41, "bond_order": 0.28, "charge": -0.78, "hydrogen_bonds_accepted": 0}, {"atoms": "Ge2–O7", "group": "OH", "length_ang": 1.96, "bond_order": 0.52, "charge": -0.84, "hydrogen_bonds_accepted": 2}, {"atoms": "Ge2–H11", "group": "H", "length_ang": 1.538, "bond_order": 0.94, "charge": -0.1}, {"atoms": "Ge2–H12", "group": "H", "length_ang": 1.536, "bond_order": 0.93, "charge": -0.1}]}], "barrier": {"at_25_C_kJ_per_mol": {"ωB97M-V": 154.5, "PBE0-D3(BJ)": 152.9, "r²SCAN-D4": 147.7, "LC-ωPBE-D3(BJ)": 162.4, "ωB97M-V in C-PCM": 163.5}, "range_over_the_methods_kJ_per_mol": 15.8, "that_range_as_percent_of_ωB97M-V's_barrier": 10, "by_ωB97M-V_it_runs": "from the separate reactants to saddle 1", "its_parts_by_ωB97M-V_kJ_per_mol": {"energy_in_a_vacuum": 169.9, "the_continuum": -62.4, "zero_point_energy": -5.8, "thermal_enthalpy": -1.0, "minus_T_times_entropy": 53.7}, "the_same_rise_by_the_structures'_B3LYP-D4_kJ_per_mol": 158.0}, "rates": [{"celsius": 25, "barrier_by_ωB97M-V_kJ_per_mol": 154.5, "log10_of_the_rate_per_second_with_1_mol_per_L_of_etchant": {"ωB97M-V": -14.3, "PBE0-D3(BJ)": -14.0, "r²SCAN-D4": -13.1, "LC-ωPBE-D3(BJ)": -15.7, "ωB97M-V in C-PCM": -15.8}, "log10_of_the_dilute_rate_constant_from_the_separate_reactants_by_ωB97M-V_L_per_mol_s": -14.3}, {"celsius": 80, "barrier_by_ωB97M-V_kJ_per_mol": 164.4, "log10_of_the_rate_per_second_with_1_mol_per_L_of_etchant": {"ωB97M-V": -11.5, "PBE0-D3(BJ)": -11.2, "r²SCAN-D4": -10.5, "LC-ωPBE-D3(BJ)": -12.6, "ωB97M-V in C-PCM": -12.8}}], "another_path": {"mechanism": "direct: no adduct of the new group was found to lie on the path", "points": ["the reactants' complex", "held point 1", "intermediate 1", {"point": "saddle 2", "what": "Between the two ends of its descents, H18 moves from N4 to Ge3.", "unstable_mode_per_cm": "1455i", "that_mode_mostly_changes": ["N4–H18", "Ge3–H18"], "free_energy_at_25_C_kJ_per_mol": {"ωB97M-V": 157.0, "PBE0-D3(BJ)": 151.8, "r²SCAN-D4": 149.6, "LC-ωPBE-D3(BJ)": 159.0, "ωB97M-V in C-PCM": 184.4}, "energy_without_thermal_terms_by_ωB97M-V_kJ_per_mol": 126.7, "centre": "Ge2", "centre's_charge": 0.6, "centre's_neighbours": [{"atoms": "Ge2–Ge3", "group": "GeH₄, which leaves", "length_ang": 4.335, "bond_order": 0, "charge": -0.07}, {"atoms": "Ge2–Ge1", "group": "GeH₃", "length_ang": 2.434, "bond_order": 0.98, "charge": 0.27, "angle_from_the_leaving_atom": 72}, {"atoms": "Ge2–N4", "group": "NH₂", "length_ang": 1.914, "bond_order": 0.77, "charge": -0.83, "hydrogen_bonds_accepted": 1, "angle_from_the_leaving_atom": 43}, {"atoms": "Ge2–H11", "group": "H", "length_ang": 1.542, "bond_order": 0.95, "charge": -0.08, "angle_from_the_leaving_atom": 145}, {"atoms": "Ge2–H12", "group": "H", "length_ang": 1.537, "bond_order": 0.96, "charge": -0.08, "angle_from_the_leaving_atom": 98}], "other_changing_bonds": [{"atoms": "Ge3–H18", "length_ang": 1.816, "bond_order": 0.6}, {"atoms": "N4–H18", "length_ang": 1.397, "bond_order": 0.34}], "other_imaginary_modes_counted_as_real_per_cm": ["14i"]}, "the products' complex"], "barrier_at_25_C_kJ_per_mol": {"ωB97M-V": 157.0, "PBE0-D3(BJ)": 151.8, "r²SCAN-D4": 149.6, "LC-ωPBE-D3(BJ)": 159.0, "ωB97M-V in C-PCM": 184.4}}, "net_reaction": {"about": "That bond's reaction with the neutral reagent, between separate molecules in the continuum with no explicit water, each at 1 mol/L but for water, which is pure. Against eight measured equilibria, ωB97M-V's net reactions are 28 kJ/mol (109%) too favourable for the four in which HF replaces a borate's OH, and 6 (47%) off on average for the rest.", "smiles": "N + [GeH3][GeH2][GeH3] >> [GeH4] + [NH2][GeH2][GeH3]", "free_energy_at_25_C_kJ_per_mol": {"ωB97M-V": 37.1, "PBE0-D3(BJ)": 45.5, "r²SCAN-D4": 39.5, "LC-ωPBE-D3(BJ)": 39.4, "CCSD(T)": 40.4, "ωB97M-V in C-PCM": 38.5}, "energy_without_thermal_terms_by_ωB97M-V_kJ_per_mol": 46.2}, "starts_in_the_search": 9676, "series": ["Ge–GeH₃, with H or GeH₃ on the centre, in which what changes is the number of GeH₃ groups on the centre", "Ge(GeH₃)–GeH₃, with H or OH on the centre, in which what changes is the number of OH groups on the centre", "Ge(GeH₃)–GeH₃, with H or F on the centre, in which what changes is the number of F groups on the centre", "MH₂ with two M′H₃ groups, one of which leaves, in which what changes is the elements M and M′", "GeH₂(GeH₃)–GeH₃ with each etchant"], "structures_ang": {"the separate cluster": ["Ge 0.078 -1.775 1.013", "Ge -0.942 0.286 0.205", "Ge 0.616 1.564 -1.163", "H 1.325 -1.458 1.865", "H -0.905 -2.591 1.881", "H 0.518 -2.656 -0.175", "H -2.202 -0.053 -0.624", "H -1.400 1.145 1.406", "H -0.028 2.865 -1.689", "H 1.074 0.728 -2.376", "H 1.867 1.945 -0.344"], "the reactants' complex": ["Ge -1.649 -2.048 -0.188", "Ge 0.111 -1.077 -1.563", "Ge -0.665 0.916 -2.729", "N 1.728 2.112 0.166", "O -0.382 -0.417 2.990", "O -0.743 1.590 1.201", "O 1.941 -1.597 2.068", "H -2.445 -0.948 0.542", "H -2.635 -2.834 -1.079", "H -1.078 -3.016 0.869", "H 0.580 -2.125 -2.599", "H 1.342 -0.724 -0.700", "H -1.473 1.824 -1.779", "H 0.518 1.737 -3.286", "H -1.580 0.525 -3.908", "H 1.694 2.223 -0.850", "H 2.184 2.948 0.539", "H 2.353 1.324 0.352", "H -0.551 0.311 2.334", "H -1.111 -1.042 2.859", "H 0.163 1.794 0.801", "H -1.271 1.255 0.459", "H 1.865 -1.541 1.103", "H 1.104 -1.188 2.397"], "held point 1": ["Ge -0.123 0.750 -1.696", "Ge -0.904 -1.126 -0.357", "Ge 2.957 -1.659 -1.237", "N -2.810 -0.691 0.013", "O -2.463 1.859 1.181", "O 0.137 1.923 2.027", "O 2.217 0.177 1.567", "H 0.833 1.631 -0.884", "H 0.576 0.216 -2.956", "H -1.365 1.569 -2.107", "H -0.375 -1.271 1.072", "H -1.016 -2.480 -1.070", "H 4.236 -2.583 -0.963", "H 2.292 -2.660 -2.292", "H 3.673 -0.760 -2.351", "H -2.838 0.250 0.468", "H -3.249 -1.375 0.640", "H -3.370 -0.652 -0.846", "H -2.510 2.536 0.489", "H -1.514 1.854 1.465", "H 0.192 2.073 2.982", "H 0.840 1.256 1.830", "H 2.283 -0.472 2.284", "H 2.301 -0.366 0.738"], "intermediate 1": ["Ge -1.055 -1.318 1.461", "Ge 0.712 0.261 2.015", "Ge 2.003 -2.449 -1.195", "N 0.559 1.766 0.756", "O -1.940 0.619 -1.710", "O -2.234 2.330 0.418", "O 0.819 0.619 -1.849", "H -2.413 -0.651 1.737", "H -0.958 -1.734 -0.013", "H -0.885 -2.546 2.371", "H 2.155 -0.206 1.795", "H 0.550 0.962 3.372", "H 3.385 -3.194 -1.523", "H 2.009 -2.843 0.357", "H 1.085 -3.688 -1.632", "H 1.191 2.534 1.005", "H 0.783 1.452 -0.212", "H -0.417 2.131 0.731", "H -2.185 -0.272 -1.418", "H -0.958 0.584 -1.812", "H -2.213 1.735 -0.373", "H -2.481 3.201 0.073", "H 1.233 -0.288 -1.722", "H 1.255 0.994 -2.630"], "held point 2": ["Ge -1.204 -1.587 -0.633", "Ge 1.096 -1.314 0.117", "Ge -1.224 1.649 2.182", "N 1.026 -1.451 2.101", "O 1.424 -0.869 -3.296", "O -0.082 1.360 -2.658", "O 0.712 2.713 -0.409", "H -1.921 -2.515 0.363", "H -1.908 -0.226 -0.695", "H -1.172 -2.236 -2.027", "H 1.766 0.050 -0.058", "H 2.047 -2.472 -0.217", "H -2.724 1.154 1.920", "H -0.850 0.354 3.064", "H -1.604 2.526 3.468", "H 0.372 -0.749 2.495", "H 1.948 -1.293 2.525", "H 0.702 -2.377 2.405", "H 0.884 -0.082 -3.040", "H 0.823 -1.619 -3.175", "H -0.987 1.065 -2.472", "H 0.195 1.843 -1.839", "H 0.160 2.414 0.367", "H 0.522 3.661 -0.488"], "intermediate 2": ["Ge -1.716 -1.007 -0.585", "Ge 0.687 -1.365 -0.596", "Ge -0.589 1.004 2.776", "N 0.948 -2.215 1.250", "O 0.830 2.686 0.173", "O 0.590 -0.308 -2.883", "O -0.135 2.245 -2.345", "H -2.318 -1.759 -1.787", "H -2.313 -1.565 0.720", "H -2.028 0.490 -0.707", "H 1.653 -0.200 -0.387", "H 1.249 -2.536 -1.408", "H -2.144 0.654 2.928", "H -0.107 -0.463 3.225", "H -0.453 1.608 4.255", "H 0.612 -1.584 1.996", "H 1.936 -2.419 1.439", "H 0.432 -3.096 1.340", "H 1.757 2.401 0.203", "H 0.393 2.171 0.909", "H -0.101 -0.703 -3.436", "H 0.310 0.636 -2.748", "H 0.207 2.414 -1.429", "H 0.300 2.907 -2.903"], "saddle 1": ["Ge 0.501 -1.462 1.006", "Ge -1.516 -0.102 0.984", "Ge 1.561 2.540 -0.589", "N -2.218 -0.935 2.902", "O -0.093 -1.176 -2.636", "O 2.598 -0.472 -2.789", "O -0.939 0.733 -0.892", "H 0.318 -2.678 0.078", "H 1.703 -0.636 0.520", "H 0.768 -1.967 2.438", "H -1.537 1.291 1.623", "H -2.815 -0.594 0.336", "H 2.900 1.966 -1.204", "H 1.606 3.997 -1.188", "H 2.055 2.826 0.879", "H -1.562 -0.749 3.666", "H -3.118 -0.525 3.168", "H -2.350 -1.950 2.858", "H -0.142 -2.006 -2.136", "H 1.647 -0.726 -2.730", "H -0.447 -0.491 -2.011", "H 2.669 0.323 -2.235", "H 0.059 1.504 -0.787", "H -1.646 1.289 -1.260"], "the products' complex": ["Ge -1.480 0.479 -0.906", "Ge -0.424 -0.740 0.912", "Ge 2.591 -0.300 -1.934", "N -0.661 -2.709 -0.458", "O -2.490 2.291 2.235", "O 1.623 2.508 0.959", "O -0.210 0.836 2.056", "H -0.982 1.936 -0.954", "H -3.009 0.500 -0.688", "H -1.196 -0.193 -2.263", "H -1.290 -1.555 1.887", "H 1.061 -1.126 0.846", "H 3.486 -0.028 -3.158", "H 3.472 -0.482 -0.687", "H 1.641 0.891 -1.726", "H -1.624 -2.897 -0.748", "H -0.337 -3.532 0.056", "H -0.096 -2.643 -1.308", "H 0.952 1.899 1.367", "H -3.028 1.998 1.486", "H 1.767 -1.575 -2.178", "H 1.805 2.114 0.093", "H 0.086 0.581 2.943", "H -1.658 1.750 2.170"], "saddle 2": ["Ge -2.225 -1.093 0.458", "Ge -0.573 -1.571 -1.264", "Ge 1.065 1.480 1.343", "N 1.149 -1.092 -0.578", "O -1.177 2.245 -1.540", "O 0.991 -2.150 2.661", "O 1.430 1.851 -2.510", "H -2.195 0.390 0.865", "H -3.626 -1.438 -0.086", "H -1.960 -1.960 1.705", "H -0.532 -3.065 -1.642", "H -0.740 -0.709 -2.525", "H 0.843 1.123 2.863", "H 2.277 2.476 1.451", "H -0.124 2.492 1.124", "H 1.831 -0.953 -1.330", "H 1.518 -1.818 0.043", "H 1.137 0.058 0.215", "H 0.508 1.971 -2.186", "H -0.995 2.277 -0.584", "H 0.126 -2.365 2.279", "H 1.030 -1.181 2.611", "H 1.927 1.610 -1.714", "H -1.683 1.425 -1.658"]}, "run_times": ["search by a learned potential (OrbMol-v2) plus a model of solvation (24 atoms): 941 s on 32 vCPUs (Intel Xeon).", "convergence of saddles, with the descents to their ends, by B3LYP-D4 in C-PCM water, in PySCF, 4 runs (24 atoms): 474 to 641 s each on 8 vCPUs (AMD EPYC).", "relaxation of the lowest candidates by B3LYP-D4 in C-PCM water, in PySCF, 5 runs (24 atoms): 42 to 602 s each on 8 vCPUs (AMD EPYC, Intel Xeon).", "vibrations by B3LYP-D4 in C-PCM water, in PySCF, 8 runs (24 atoms): 610 to 880 s each on 16 vCPUs (AMD EPYC, Intel Xeon).", "search by a learned potential (OrbMol-v2) plus a model of solvation, 2 runs (11 to 13 atoms): 83 to 248 s each on 16 vCPUs (AMD EPYC).", "relaxation of the lowest candidates by B3LYP-D4 in C-PCM water, in PySCF, 5 runs (4 to 13 atoms): 19 to 99 s each on 4 vCPUs (AMD EPYC, Intel Xeon).", "vibrations by B3LYP-D4 in C-PCM water, in PySCF, 5 runs (4 to 13 atoms): 12 to 227 s each on 4 vCPUs (AMD EPYC).", "search by a learned potential (OrbMol-v2) plus a model of solvation, 3 runs (4 to 10 atoms): 14 to 26 s each on 4 vCPUs (AMD EPYC).", "def2-TZVPD single points in PySCF, in four functionals in SMD water, and in ωB97M-V also in C-PCM and a vacuum, 13 runs (4 to 24 atoms): 14 to 761 s each on 4 vCPUs (AMD EPYC, Intel Xeon)."]}